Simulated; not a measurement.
{"formula": "Hf3TiO8", "space_group": "I-42m", "property": "core-level binding energy in X-ray photoemission", "of": {"line": "Hf 4f7/2"}, "method": {"name": "HSE06 without the valence electrons' spin–orbit coupling, with a core electron taken out of one atom in a supercell of 96 atoms, and the valence electrons relaxed (ΔSCF)", "program": "dft", "known_error": "In our tests without moments, this calculation in HSE06 put 15 measured lines of elements past Ti too low by 0.4 to 2.8 eV, so only differences between one element's crystals should be set against measurements."}, "notes": ["The hole leaves the supercell charged. The DFT code adds 0.40 eV for its periodic images, with the electrons' permittivity of 4.6 to 5.2 that it gives in r²SCAN.", "Counted from the valence band's top, an energy tells as much of that top as of the atom's charge, and a spectrum that is counted from the Fermi level would lie higher.", "The sites of Hf are numbered as the structure lists them, and a value without a site is the mean over its atoms.", "The energies are the calculation's own, with no measured line to set their scale. In the supercell, the DFT code's search for a lower state of the electrons was off. Satellites, vibrations and surfaces are left out.", "The remaining notes are on the crystal's structure and ground state.", "In a wide-gap oxide of Ti, V, Nb, Ta, Mo or W, the gap in r²SCAN is typically 0 to 15% below the measured edge of absorption, by our tests."], "values": {"binding_energy_from_the_valence_band_top_eV": 13.64, "binding_energy_from_the_valence_band_top_by_site_eV": {"Hf1": 13.77, "Hf2": 13.58}, "counted_from": "the valence band's top"}, "structure": {"cell": {"a": 5.012, "c": 10.408}, "sites": [["Hf", "2a", 0, 0, 0], ["Hf", "4d", 0, 0.5, 0.25], ["Ti", "2b", 0, 0, 0.5], ["O", "8i", 0.208, 0.208, 0.1572], ["O", "8i", 0.2238, 0.2238, 0.4084]], "relaxed_in": "r²SCAN", "starting_structure": "an ordered model of a disordered alloy, made by putting other elements into a structure from the Materials Project or the Crystallography Open Database and relaxing it with the learned potential PET-OMat"}, "ground_state": {"method": "r²SCAN", "program": "dft", "energy_above_hull_meV_per_atom": 35, "magnetic_order": "none"}, "notes_on_the_results": {"notes": ["The same calculation in plain r²SCAN gives a mean of 14.90 eV. Part of that difference is the core's own, and alike in all of the element's crystals."]}, "run_times": {"this_property": ["HSE06 single point (12 atoms, 72 k-points): 16 s on 16 vCPUs (AMD EPYC).", "r²SCAN DFPT permittivity and Born charges with their ground state (12 atoms, 75 k-points, further k-points of its own for the field's response): 16 s on 4 vCPUs (AMD EPYC).", "pydefect, image-charge correction: 2 s on 4 vCPUs (AMD EPYC).", "HSE06 ΔSCF core-level binding energy from a ground state and a spin-polarised core-hole run, 2 runs (96 atoms, 9 k-points): 29 to 36 min each on 32 vCPUs (AMD EPYC).", "r²SCAN single point (12 atoms, 72 k-points): 8 s on 4 vCPUs (AMD EPYC).", "r²SCAN ΔSCF core-level binding energy from a ground state and a spin-polarised core-hole run, 2 runs (96 atoms, 9 k-points): 3.1 to 3.3 min each on 16 vCPUs (AMD EPYC).", "Together these used 37 vCPU-hours."]}}